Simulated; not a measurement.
{"formula": "C21H14O5", "space_group": "P-1", "property": "band gap", "method": {"name": "HSE06, without phonons or spin–orbit coupling, but for the values that name the coupling", "program": "dft", "known_error": ""}, "notes": ["HSE06's band edges were sought on its k-mesh, at points where the ground state's bands lie at or near their edges, and where its own levels pointed to a narrower gap. So a place that symmetry doesn't fix is usually taken from those bands, and is only rough.", "Coordinates of k are in the reciprocal axes of the conventional cell."], "structure": {"cell": {"a": 7.794, "b": 8.237, "c": 12.431, "alpha": 91.01, "beta": 107.38, "gamma": 108.05}, "sites": [["C", "2i", 0.018, 0.2699, 0.0842], ["C", "2i", 0.0226, 0.2741, 0.9717], ["C", "2i", 0.119, 0.6551, 0.417], ["C", "2i", 0.1486, 0.3915, 0.1733], ["C", "2i", 0.1314, 0.8575, 0.1113], ["C", "2i", 0.1747, 0.4049, 0.9521], ["C", "2i", 0.1638, 0.864, 0.5763], ["C", "2i", 0.1764, 0.8375, 0.4684], ["C", "2i", 0.2054, 0.4219, 0.8394], ["C", "2i", 0.2235, 0.0274, 0.6349], ["C", "2i", 0.2519, 0.9828, 0.4167], ["C", "2i", 0.2522, 0.9876, 0.9632], ["C", "2i", 0.2601, 0.9843, 0.0799], ["C", "2i", 0.2635, 0.9868, 0.3027], ["C", "2i", 0.29, 0.5223, 0.1514], ["C", "2i", 0.3031, 0.5267, 0.0422], ["C", "2i", 0.3097, 0.1696, 0.589], ["C", "2i", 0.3291, 0.1449, 0.4832], ["C", "2i", 0.3815, 0.1259, 0.274], ["C", "2i", 0.4142, 0.1273, 0.162], ["C", "2i", 0.4793, 0.2809, 0.3519], ["H", "2i", 0.036, 0.4029, 0.614], ["H", "2i", 0.1085, 0.7518, 0.6159], ["H", "2i", 0.1362, 0.3795, 0.2576], ["H", "2i", 0.106, 0.4773, 0.7848], ["H", "2i", 0.1738, 0.5807, 0.4824], ["H", "2i", 0.1864, 0.2993, 0.795], ["H", "2i", 0.1737, 0.6445, 0.3474], ["H", "2i", 0.2105, 0.0427, 0.7187], ["H", "2i", 0.3481, 0.508, 0.85], ["H", "2i", 0.3612, 0.2998, 0.6311], ["H", "2i", 0.3931, 0.6198, 0.2192], ["H", "2i", 0.4171, 0.6284, 0.0267], ["H", "2i", 0.4166, 0.2501, 0.1293], ["H", "2i", 0.4457, 0.8839, 0.8294], ["O", "2i", 0.1156, 0.8548, 0.8859], ["O", "2i", 0.1448, 0.8475, 0.2237], ["O", "2i", 0.3588, 0.0973, 0.9272], ["O", "2i", 0.4058, 0.5913, 0.664], ["O", "2i", 0.4293, 0.2889, 0.448]], "relaxed_in": "r²SCAN+rVV10", "starting_structure": "a measured one from the Crystallography Open Database"}, "values": {"band_gap_eV": 3.07, "gap_type": "indirect", "valence_top_at": "zone-boundary point k = (0.5, 0, 0)", "conduction_bottom_at": "zone-boundary point k = (0, 0.5, 0)", "least_direct_gap_eV": 3.21, "least_direct_gap_at": "near k = (−0.06, 0.47, 0.2)", "band_gap_with_spin_orbit_eV": 3.07}, "ground_state": {"method": "r²SCAN+rVV10", "program": "dft", "energy_above_hull_meV_per_atom": 221, "band_gap_eV": 2.39, "magnetic_order": "none"}, "notes_on_the_results": {"notes": ["Spin–orbit coupling doesn't change the gap in r²SCAN on this structure, and so is taken not to change HSE06's.", "The remaining notes are on the crystal's structure and ground state.", "Its volume ends 7% smaller than in the measured structure from which it began. The calculation leaves out thermal and zero-point expansion."]}, "run_times": {"this_property": ["HSE06 single point with band energies (80 atoms, 12 k-points, bands at 7 k-points): 58 s on 32 vCPUs (Intel Xeon).", "r²SCAN single point, 2 runs (80 atoms): 8 s (18 k-points) and 27 s (60 k-points) on 16 vCPUs (Intel Xeon).", "r²SCAN single point with band energies, 3 runs (80 atoms, 18 k-points): from 18 s (bands at 15 k-points) to 44 s (bands at 95 k-points) on 16 vCPUs (Intel Xeon), summing to 85 s.", "r²SCAN+SOC single point with band energies (80 atoms, 18 k-points, with a search for the band edges over many further k-points): 52 s on 16 vCPUs (Intel Xeon).", "Together these used 77 vCPU-minutes.", "Of these, the runs added for a study of the band edges with spin–orbit coupling (methods run: r²SCAN, r²SCAN+SOC) used 46 vCPU-minutes.", "A calculation may also rest on runs that weren't added for it."]}}